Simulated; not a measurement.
{"title": "Ligand's decomposition on a metal, on bare Al(111): first OMe is adsorbed alone; and in this step it breaks at its C–H bond", "sort": "ligand's decomposition on a metal", "process": "Steps of this sort occur in chemical vapour and atomic layer deposition. These molecules and this surface are one of many combinations that were calculated for comparison, and need not be a working process.", "equation": "OMe* → H₂C=O* + H*", "notation": "A star marks what is bound to the surface.", "surface": "bare Al(111), carrying the product of MeOH → OMe* + H", "molecules": ["MeOH, methanol"], "series": [{"series": "on several surfaces: first OMe is adsorbed alone; and in this step it breaks at its C–H bond", "what_changes": "the surface", "here": "bare Al(111)"}, {"series": "on bare Al(111): first L is adsorbed alone; and in this step it breaks at its C–H bond", "what_changes": "the ligand L", "here": "OMe"}], "method": {"slab": "The slab was cut from the bulk crystal, with 4 atomic layers. The lowest 2 are held at the bulk's places. The cell has r²SCAN+rVV10's own lattice constants. For this record DFT relaxed all but the 32 held atoms of the slab's 69 (Al₆₄CH₃O), in a periodic cell of 11.28 by 11.28 Å at 120° (1.10 nm²) that is 25 Å high.", "dft": "Plane-wave PAW DFT in our DFT code, with a cutoff of 540 eV (around which the plane waves fade out), a 3×3 mesh of k-points centred on Γ, Gaussian smearing of 0.2 eV and a dipole correction. Structures were converged on r²SCAN+rVV10's own forces, to 0.03 eV/Å unless a doubt says otherwise, by our optimiser, in which a learned potential only chooses the next point. Each energy is then a single point with a search for lower electronic states, magnetic ones included. The values in rev-vdW-DF2 and RPBE are such single points on r²SCAN+rVV10's structures, and not those methods' own minima or saddles. RPBE has no dispersion term, so can put a state that dispersion binds, as it does a large adsorbed molecule, far too high.", "search": "Paths were searched with the potential PET-MAD (PET-MAD-S 1.6, learned from r²SCAN without spin), with D3(BJ) added. From 9 choices of reacting atoms it relaxed 222 poses with the bonds half made, tried to climb from 14 of them to saddles, and drove the bonds from 20 other starts, and found 24 paths, repeats included. The choices were of these sorts: with the ligand's H brought to an Al atom bonded to several Al and one O; with the ligand's H brought to an Al atom bonded to several Al. A second learned potential made 126 further searches for saddles. 7 of the lowest paths were then tried in DFT. The record gives one that runs downhill from the gas if there is one, and otherwise the lowest, preferring those without side reactions. Each saddle has a negative curvature in DFT, and was followed down on both sides. A lower path, or another reaction altogether, may exist.", "zero_point_terms": "They are harmonic, from the vibrations of 8 atoms at and around the reacting bonds, with all the others held. Each is for r²SCAN+rVV10's own states, and needn't suit a method whose value is between others.", "warnings": "The optimiser's points go through the program's interface for dynamics, which can warn of a trajectory's energy whenever the search jumps to an unrelated structure. A real change of electronic state at a given structure shows against its single point, and is then listed as a doubt."}, "known_errors": ["This sort of step passed our check against measurements. Against 3 measured barriers to breaking a C–H bond of an alkyl or of formate, on Cu and Al, with zero-point terms added, r²SCAN+rVV10 was off by 0.17 eV on average (16% of their mean size), and too low in each. On the same structures the error was 0.20 eV (19%) in rev-vdW-DF2, 0.23 eV (22%) in RPBE. Of 2 differences over 0.3 eV between those cases, r²SCAN+rVV10 had the right sign in 2, and was off by 0.21 eV (30%) on average. One reference rests on a desorption peak with an assumed prefactor, and no other bond or metal was checked.", "In 97 random steps of this kind, searched with one potential, a second search with twice the tries found a path more than 0.1 eV lower, or one with no barrier, in 16, where barriers averaged 0.9 eV. Three slower ones hadn't ended, and neither search can find a mechanism that wasn't among its routes.", "On our structures, mostly of non-metals, VASP's single points repeated 133 of r²SCAN+rVV10's barriers to 0.008 eV on average (1% of their mean size), and 159 reaction energies to 0.012 eV (1%). A finer k-mesh moved such values by under 0.01 eV on average (under 1%), and by 0.17 eV at most.", "Energies are electronic ones, extrapolated to no smearing, with no zero-point, thermal or entropy terms and no spin–orbit coupling. They hold for this slab and coverage, and the slab's size wasn't varied for this case."], "reacting_bonds": {"site_and_mechanism": "with the ligand's H brought to an Al atom bonded to several Al and one O", "bonds_to_break": ["C65–H69"], "pairs_that_the_search_drew_together": ["H69–Al50"], "bonds_free_to_break_or_stay": ["O66–Al50", "O66–Al51", "O66–Al55"]}, "outcome": "One saddle was found on the path.", "values": [{"quantity": "barrier", "definition": "The energy of the saddle less that of the surface before the step.", "eV": {"r²SCAN+rVV10": 1.92, "rev-vdW-DF2": 1.86, "RPBE": 1.92}, "agreement": "The slab's 2 methods with dispersion span 0.06 eV, or 3% of r²SCAN+rVV10's value.", "zero_point_term_to_add_eV": {"r²SCAN+rVV10": -0.21}}, {"quantity": "reverse barrier", "definition": "The energy of the saddle less that of the path's end.", "eV": {"r²SCAN+rVV10": 1.09, "rev-vdW-DF2": 1.03, "RPBE": 0.96}, "agreement": "The slab's 2 methods with dispersion span 0.06 eV, or 6% of r²SCAN+rVV10's value.", "zero_point_term_to_add_eV": {"r²SCAN+rVV10": -0.04}}, {"quantity": "reaction energy", "definition": "The energy of the path's end less that of the surface before the step. It's negative where the step releases energy. The product is the minimum in which this path ends, and may not be the lowest.", "eV": {"r²SCAN+rVV10": 0.83, "rev-vdW-DF2": 0.83, "RPBE": 0.96}, "agreement": "The slab's 2 methods with dispersion agree on the sign, and span 0.00 eV, or 0% of r²SCAN+rVV10's value. RPBE, without dispersion, has the same sign as r²SCAN+rVV10.", "zero_point_term_to_add_eV": {"r²SCAN+rVV10": -0.17}}], "rate_constants": {"about": "log₁₀ of rates in s⁻¹ over one saddle at one site, by harmonic transition-state theory. Each takes its method's energies, and r²SCAN+rVV10's quantum vibrations of the atoms that the zero-point terms cover, with those under 50 cm⁻¹ raised to that. The spread is that of the methods with dispersion. It isn't the whole error, since tunnelling, other paths, anharmonic motion and the other atoms' entropy are left out. None is given where a barrier is too low for the theory, or from a molecule that the method binds by under 3kT. They haven't been checked against measurements, and aren't rates of growth or etching.", "tables": [{"of": "From the surface before the step over the saddle.", "rates": [{"celsius": 100, "log10_per_second": {"r²SCAN+rVV10": -10.9, "rev-vdW-DF2": -10.0, "RPBE": -10.8}, "spread_in_decades": 0.9}, {"celsius": 200, "log10_per_second": {"r²SCAN+rVV10": -6.0, "rev-vdW-DF2": -5.3, "RPBE": -5.9}, "spread_in_decades": 0.7}, {"celsius": 300, "log10_per_second": {"r²SCAN+rVV10": -2.7, "rev-vdW-DF2": -2.2, "RPBE": -2.7}, "spread_in_decades": 0.5}, {"celsius": 400, "log10_per_second": {"r²SCAN+rVV10": -0.5, "rev-vdW-DF2": 0.0, "RPBE": -0.4}, "spread_in_decades": 0.5}]}, {"of": "Backwards from the path's end over the saddle.", "rates": [{"celsius": 100, "log10_per_second": {"r²SCAN+rVV10": -1.3, "rev-vdW-DF2": -0.5, "RPBE": 0.5}, "spread_in_decades": 0.8}, {"celsius": 200, "log10_per_second": {"r²SCAN+rVV10": 1.8, "rev-vdW-DF2": 2.4, "RPBE": 3.2}, "spread_in_decades": 0.6}, {"celsius": 300, "log10_per_second": {"r²SCAN+rVV10": 3.8, "rev-vdW-DF2": 4.3, "RPBE": 4.9}, "spread_in_decades": 0.5}, {"celsius": 400, "log10_per_second": {"r²SCAN+rVV10": 5.2, "rev-vdW-DF2": 5.6, "RPBE": 6.2}, "spread_in_decades": 0.4}]}]}, "notes": ["A separate search over sites and conformers found no product of this equation alone that lies more than 0.05 eV below this path's."], "states": {"about": "All of these are r²SCAN+rVV10's, unless a key names another method. An atom's number is its place in the cell, and a bonded neighbour is any atom within about 1.3 times the sum of the covalent radii, which at a saddle can be a mere contact. Energies count from the surface before the step, with any arriving gas far away. An imaginary wavenumber is from DFT's curvature along a direction that the optimiser's model gave, so its size is a lower limit. Stiff vibrations are the harmonic ones above 1300 cm⁻¹, of the atoms around the reacting bonds alone. Bader's charges are left out where their basins were doubtful, and on a slab with covalent bonds between like atoms, where their signs can mislead. Löwdin's are on another scale, and are too positive by the electrons that their orbitals miss, as their mean shows. The dipole is the whole cell's, and is positive where its positive end is on top.", "in_order": [{"state": "the surface before the step", "is": "a minimum", "energy_eV": 0.0, "lengths_Å": {"C65–H69": 1.09, "H69–Al50": 3.22, "O66–Al50": 2.02, "O66–Al51": 2.02, "O66–Al55": 2.02}, "stiff_vibrations_per_cm": [1445, 1481, 1483, 3021, 3115, 3117], "bonded_neighbours_Å": {"Al50": "O66 2.02, 9 Al at 2.75 to 2.98", "Al51": "O66 2.02, 9 Al at 2.75 to 2.98", "Al55": "O66 2.02, 9 Al at 2.75 to 2.98", "C65": "H68 1.09, H69 1.09, H67 1.09, O66 1.46", "O66": "C65 1.46, Al55 2.02, Al50 2.02, Al51 2.02", "H69": "C65 1.09"}, "loewdin_charges_e": {"Al50": 0.24, "Al51": 0.24, "Al55": 0.24, "C65": -0.23, "O66": -0.55, "H69": 0.22, "mean of all atoms": 0.05}, "work_function_eV": 3.62, "dipole_e_Å": 0.33}, {"state": "the path's start", "is": "a minimum", "energy_eV": 0.0, "lengths_Å": {"C65–H69": 1.09, "H69–Al50": 3.23, "O66–Al50": 2.02, "O66–Al51": 2.02, "O66–Al55": 2.02}}, {"state": "the saddle", "is": "a saddle", "energy_eV": 1.92, "lengths_Å": {"C65–H69": 1.6, "H69–Al50": 1.8, "O66–Al50": 2.67, "O66–Al51": 1.91, "O66–Al55": 1.92}, "imaginary_wavenumber_per_cm": 1239, "stiff_vibrations_per_cm": [1460, 2977, 3080], "bonded_neighbours_Å": {"Al50": "H69 1.80, C65 2.22, 8 Al at 2.67 to 3.10", "Al51": "O66 1.91, 8 Al at 2.71 to 2.89", "Al55": "O66 1.92, 9 Al at 2.74 to 3.10", "C65": "H68 1.09, H67 1.10, O66 1.44, Al50 2.22", "O66": "C65 1.44, Al51 1.91, Al55 1.92", "H69": "Al50 1.80, Al62 1.94"}, "loewdin_charges_e": {"Al50": 0.21, "Al51": 0.33, "Al55": 0.34, "C65": -0.29, "O66": -0.54, "H69": 0.07, "mean of all atoms": 0.05}, "work_function_eV": 3.84, "dipole_e_Å": 0.19, "other_bonds_since_the_reactants": "Al62–H69 formed"}, {"state": "the path's end", "is": "a minimum", "energy_eV": 0.83, "lengths_Å": {"C65–H69": 2.71, "H69–Al50": 1.98, "O66–Al50": 2.7, "O66–Al51": 1.88, "O66–Al55": 1.87}, "stiff_vibrations_per_cm": [1446, 3010, 3074], "bonded_neighbours_Å": {"Al50": "H69 1.98, C65 2.01, 8 Al at 2.66 to 3.15", "Al51": "O66 1.88, 8 Al at 2.73 to 2.89", "Al55": "O66 1.87, 9 Al at 2.71 to 3.15", "C65": "H67 1.09, H68 1.09, O66 1.49, Al50 2.01", "O66": "C65 1.49, Al55 1.87, Al51 1.88", "H69": "Al61 1.79, Al62 1.91, Al50 1.98"}, "loewdin_charges_e": {"Al50": 0.31, "Al51": 0.36, "Al55": 0.38, "C65": -0.39, "O66": -0.57, "H69": -0.11, "mean of all atoms": 0.05}, "work_function_eV": 3.95, "dipole_e_Å": 0.12, "other_bonds_since_the_reactants": "Al50–C65, Al61–H69 and Al62–H69 formed"}]}, "structures": {"about": "Positions in Å of the reacting groups and the atoms that hold them, with the vacuum along +z. The slab is periodic in its plane, so two bonded atoms may be printed a cell apart. The minima and saddles are r²SCAN+rVV10's.", "the path's start": "Al50 4.23 -0.90 12.87; Al51 2.74 1.67 12.87; Al55 5.72 1.67 12.87; Al61 2.82 -3.27 12.93; Al62 1.39 -0.82 12.88; C65 4.23 0.82 15.39; O66 4.23 0.82 13.93; H67 5.13 0.31 15.73; H68 4.22 1.85 15.73; H69 3.34 0.29 15.73", "the saddle": "Al50 4.24 -1.08 12.95; Al51 2.77 1.73 12.93; Al55 5.66 1.67 12.94; Al61 2.79 -3.37 12.87; Al62 1.41 -0.80 12.93; C65 4.15 0.06 14.85; O66 4.20 1.31 14.13; H67 5.15 -0.20 15.22; H68 3.46 0.15 15.69; H69 2.94 -0.67 14.11", "the path's end": "Al50 4.28 -1.11 13.09; Al51 2.79 1.70 12.96; Al55 5.68 1.71 12.94; Al61 2.80 -3.40 12.88; Al62 1.34 -0.78 12.89; C65 4.25 0.05 14.74; O66 4.25 1.39 14.10; H67 5.13 0.00 15.39; H68 3.36 -0.02 15.36; H69 2.60 -1.88 13.80"}, "run_times": ["search for the lowest product with the learned potential PET-MAD and D3(BJ), 2 runs (69 to 70 atoms): 349 to 378 s each on 16 vCPUs (AMD EPYC).", "first guesses at the step's saddles with the learned potential PET-MAD and D3(BJ), 2 runs (69 to 70 atoms): 259 to 414 s each on 16 vCPUs (AMD EPYC, Intel Xeon).", "relaxations with a learned potential, and not DFT, 2 runs (69 atoms): 12 to 17 s each on one shared H100.", "checks of the proposed structures with the learned potential PET-MAD and D3(BJ), 3 runs (69 to 70 atoms): 17 to 67 s each on 8 vCPUs (AMD EPYC).", "r²SCAN+rVV10 relaxation in our DFT code, with the learned potential PET-MAD choosing the steps, 7 runs (64 to 69 atoms): 40 to 203 s each on 16 vCPUs (AMD EPYC, Intel Xeon).", "r²SCAN+rVV10 single point in our DFT code, with a search for lower electronic states, 10 runs (64 to 69 atoms): 106 to 466 s each on 16 vCPUs (AMD EPYC, AMD EPYC 9755, Intel Xeon, Intel Xeon 6975P-C).", "r²SCAN+rVV10 relaxation of a molecule in our DFT code, with the learned potential PET-MAD choosing the steps (6 atoms): 16 s on 8 vCPUs (AMD EPYC).", "r²SCAN+rVV10 single point of a molecule in our DFT code, with a search for lower electronic states (6 atoms): 18 s on 8 vCPUs (AMD EPYC).", "search for the step's paths with the learned potential PET-MAD and D3(BJ) (69 atoms): 2,838 s on 16 vCPUs (AMD EPYC).", "searches for saddles and their ends with a learned potential, and not DFT, 3 runs (69 atoms): 5 to 313 s each on one shared H100.", "turning groups about their bonds, with no energies: 1 s on 4 vCPUs (AMD EPYC).", "r²SCAN+rVV10 search for saddles and their ends in our DFT code, with the learned potential PET-MAD choosing the steps (69 atoms): 3,197 s on 16 vCPUs (Intel Xeon).", "rev-vdW-DF2 single point in our DFT code, with a search for lower electronic states (69 atoms): 95 s on 16 vCPUs (AMD EPYC).", "RPBE single point in our DFT code, with a search for lower electronic states (69 atoms): 74 s on 16 vCPUs (AMD EPYC).", "rev-vdW-DF2 single points on 2 structures in our DFT code, with a search for lower electronic states (69 atoms): 184 s on 16 vCPUs (AMD EPYC).", "RPBE single points on 2 structures in our DFT code, with a search for lower electronic states (69 atoms): 561 s on 16 vCPUs (Intel Xeon).", "r²SCAN+rVV10 force constants by finite differences in our DFT code, 3 runs (69 atoms): 482 to 1,517 s each on 16 vCPUs (AMD EPYC, Intel Xeon)."]}